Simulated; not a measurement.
{"formula": "SrCu6Sb2", "space_group": "P4/mmm", "property": "relaxed structure and formation energy", "method": {"name": "r²SCAN", "program": "dft", "known_error": "On compounds other than oxides and halides in our tests, it missed measured formation enthalpies by 0.06 eV per atom and volumes by 1.6% on average. Its competing phases and elements may have used any of our builds. Put on one zero, their energies agreed within 0.13 meV per atom in nine of ten, but about one magnetic run in fifty ended in another state."}, "notes": ["A learned potential took the relaxation's first steps, and DFT finished it. No distortion of lower symmetry was looked for, except any that an order of spins or orbitals brings, so the crystal may be unstable against one.", "The values with spin–orbit coupling rest on a further run, with no atom moved. All the others leave it out.", "The hull is built from a list of measured and predicted phases of these elements, in the same method. Most of those were relaxed by a learned potential and then loosely by DFT, which in a few left the potential's cell as it was.", "In our tests the cohesive energies of 22 transition metals missed by 0.4 eV per atom on average, and a compound carries its elements' errors in proportion.", "The states at the Fermi level are averaged over about 0.1 eV.", "A label such as Cu1 counts that element's sites, in the structure's order.", "The formation energy is relative to fcc Sr (ferromagnetic in r²SCAN, unlike the real metal; the moments lower that metal by about 8 meV per Sr atom), fcc Cu and rhombohedral Sb.", "Our list of phases has no other structure of this formula, so none was compared."], "values": {"formation_energy_eV_per_atom": -0.205, "energy_above_hull_meV_per_atom": 75, "cohesive_energy_eV_per_atom": 3.57, "band_gap_eV": 0.0, "states_at_fermi_level_per_eV_per_atom": 0.32, "unenhanced_sommerfeld_coefficient_mJ_per_K2_per_mol_of_atoms": 0.76, "density_g_per_cm3": 7.23, "volume_Å3_per_atom": 18.18, "magnetic_order": "none", "formation_energy_with_spin_orbit_eV_per_atom": -0.204, "band_gap_with_spin_orbit_eV": 0.0, "states_at_fermi_level_with_spin_orbit_per_eV_per_atom": 0.32, "dimensions_of_bonding": 3, "is_polar": false, "nearest_neighbours_Å": {"Cu–Cu": 2.5, "Cu–Sb": 2.6, "Sr–Sb": 3.47}, "neighbours": {"Sr": "8 Sb at 3.47 Å and 8 Cu at 3.83 Å", "Cu1": "8 Cu at 2.50 Å [cube]", "Cu2": "8 Cu at 2.50 Å and 2 Sb at 2.77 Å", "Cu3": "9 Cu (4 at 2.50, 1 at 2.59 and 4 at 3.02 Å), 2 Sb at 2.60 Å and 2 Sr at 3.83 Å", "Sb": "5 Cu (4 at 2.60 and 1 at 2.77 Å), 1 Sb at 3.41 Å and 4 Sr at 3.47 Å"}, "lowest_mixture_of_other_formulas": [{"formula": "SrCu2Sb2", "space_group": "P4/nmm", "share_of_atoms": 0.556, "formation_energy_eV_per_atom": -0.503, "structure_is_from": "the Materials Project"}, {"formula": "Cu", "share_of_atoms": 0.444}], "energy_above_that_mixture_meV_per_atom": 75}, "structure": {"cell": {"a": 4.274, "c": 8.957}, "sites": [["Sr", "1a", 0, 0, 0], ["Cu", "1b", 0, 0, 0.5], ["Cu", "1d", 0.5, 0.5, 0.5], ["Cu", "4i", 0, 0.5, 0.3552], ["Sb", "2h", 0.5, 0.5, 0.1906]], "relaxed_in": "r²SCAN", "before_relaxation": {"source": "a calculated one from the Alexandria database", "space_group": "P4/mmm", "cell": {"a": 4.301, "c": 9.07}, "sites": [["Sr", "1a", 0, 0, 0], ["Cu", "1b", 0, 0, 0.5], ["Cu", "1d", 0.5, 0.5, 0.5], ["Cu", "4i", 0, 0.5, 0.3533], ["Sb", "2h", 0.5, 0.5, 0.1878]]}}, "notes_on_the_results": {"notes": ["No lower state came from starting with parallel spins."]}, "run_times": {"relaxation_and_ground_state": ["The learned potential PET-MAD, first guess at the structure, which DFT may not use (9 atoms): 14 s on 4 vCPUs (AMD EPYC).", "r²SCAN single point, 5 runs (9 atoms): from 7 s (192 k-points, light settings) to 13 s (512 k-points) on 4 vCPUs (Intel Xeon), summing to 51 s.", "r²SCAN relaxation (9 atoms, 216 k-points, 7 steps): 16 s on 4 vCPUs (Intel Xeon).", "r²SCAN relaxation (9 atoms, 512 k-points, 5 steps): 10 s on 16 vCPUs (AMD EPYC).", "r²SCAN single point with band energies (9 atoms, 294 k-points, bands at 144 k-points): 9 s on 16 vCPUs (AMD EPYC).", "r²SCAN single point with density of states (9 atoms, 128 k-points, 1,024-point k-mesh for the density of states): 16 s on 4 vCPUs (Intel Xeon).", "r²SCAN+SOC single point with density of states (9 atoms, 128 k-points, 1,024-point k-mesh for the density of states): 22 s on 16 vCPUs (Intel Xeon).", "Together these used 17 vCPU-minutes."]}}